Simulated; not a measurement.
{"material": "ZnO with Na on 25% of the cation sites and Ga on 25% of the cation sites, stress-free", "series": ["ZnO with 12 Na on cation sites and 12 X on cation sites, in a cell of 48 formula units, stress-free: the element X changes", "ZnO with n Na on cation sites and n Ga on cation sites, in a cell of 48 formula units, stress-free: the number n changes"], "method": "Plane-wave PAW DFT in our DFT code, with static nuclei, in a neutral periodic cell of 48 formula units, Zn24Na12Ga12O48. Structures were searched with the learned potential PET-MAD, which also proposed the steps, and relaxed on r²SCAN+rVV10's forces at the k-point (¼, ¼, ¼). Values in r²SCAN, PBEsol and LDA are each relaxed again in that functional, on its own lattice, and HSE06's are single points on the r²SCAN+rVV10 structures. Energies, gaps and charges are taken on four k-points that include Γ, after a search for lower electronic states, which also tries spin in the main method, and in the others if the gap is narrow. A gap is between the last filled and the first empty level there, a defect's included. The smooth cutoff is centred at 570 eV, or 510 eV in HSE06. The cell's size and c/a are free, and it keeps its hexagonal or cubic shape. The cations are in one fixed quasi-random arrangement. Coordinations are Hoppe's effective ones, with their weighted bond lengths. The layered structure is the wurtzite's own cell, relaxed with each column's mean buckling held at zero, so it needn't be a minimum. Rock salt and zinc blende have a quasi-random arrangement of their own. Two cells' levels are lined up by the mean electrostatic potential at their O atoms. There is no vibrational, surface or interface energy.", "known_errors": ["The checks against measurements give mean differences, for r²SCAN+rVV10 unless another method is named. Our marks were set beforehand. A value's is in brackets, and changes between compositions or stresses have to be within 50% of their size, with 80% going the right way.", "The lattice constant a, against AlScN and GaScN films: 0.8% off on 13 values (mark 1%); the changes are 31% off; 9 of 9 go the right way. This met our marks.", "The ratio c/a, against AlScN, AlBN, GaScN and ZnMgO films: 0.9% off on 20 values (mark 1.5%); the changes are 33% off; 12 of 12 go the right way. This met our marks.", "The HSE06 gap, against AlScN, AlBN, AlYN and ZnMgO films: 12% off on 13 values (mark 10%); the changes are 39% off; 7 of 8 go the right way. This missed our marks.", "The dopant's share past which rock salt is lower than wurtzite, against where it first appears in films: 33% off on 4 values (mark 25%). This missed our marks. It's 49% against 35 to 40% in AlScN, 37% against 58% in ZnMgO, and 19% against 30% in AlCrN.", "Other dopants weren't checked, nor the effects of vacancies or strain.", "VASP's r²SCAN+rVV10 differs by 1% on 7 energies (of 339 meV per formula unit on average).", "In undoped crystals, on 33 energies (of 350 meV per formula unit on average), the differences from the RPA are 3% for r²SCAN+rVV10, 5% for r²SCAN, 9% for PBEsol, 6% for LDA and 4% for HSE06.", "A doped cell's stress-free phases are searched twice, the second time harder. So a lower form may remain.", "Another quasi-random arrangement of the dopants changed 36 energies between phases by 5% on average, and 27 meV per formula unit at most."], "energy_over_the_wurtzite_phase_meV_per_formula_unit": {"layered hexagonal (held flat)": {"r²SCAN+rVV10": 41.5, "r²SCAN": 54.5, "PBEsol": 55.3, "LDA": 43.6, "HSE06": 71.8, "methods_agree_on_the_sign": "yes"}, "rock salt": {"r²SCAN+rVV10": -57.6, "r²SCAN": -5.3, "PBEsol": 4.1, "LDA": -32.7, "HSE06": 56.9, "methods_agree_on_the_sign": "no"}, "zinc blende": {"r²SCAN+rVV10": 31.9, "r²SCAN": 31.8, "PBEsol": 28.1, "LDA": 27.7, "HSE06": 33.1, "methods_agree_on_the_sign": "yes"}}, "lowest_of_these": {"r²SCAN+rVV10": "rock salt", "r²SCAN": "rock salt", "PBEsol": "wurtzite", "LDA": "rock salt", "HSE06": "wurtzite"}, "changes": {"from": "ZnO, stress-free", "the layered hexagonal (held flat) phase's energy over the wurtzite phase's, in meV per formula unit": {"r²SCAN+rVV10": -66.1, "r²SCAN": -64.3, "PBEsol": -66.4, "LDA": -80.8, "HSE06": -59.4, "methods_agree_on_the_sign": "yes"}, "the rock salt phase's energy over the wurtzite phase's, in meV per formula unit": {"r²SCAN+rVV10": -209.3, "r²SCAN": -211.2, "PBEsol": -220.1, "LDA": -249.4, "HSE06": -206.5, "methods_agree_on_the_sign": "yes"}, "the zinc blende phase's energy over the wurtzite phase's, in meV per formula unit": {"r²SCAN+rVV10": 14.5, "r²SCAN": 13.8, "PBEsol": 14.1, "LDA": 14.5, "HSE06": 10.2, "methods_agree_on_the_sign": "yes"}, "the wurtzite phase's gap, in eV": {"r²SCAN+rVV10": -0.64, "r²SCAN": -0.68, "PBEsol": -0.55, "LDA": -0.56, "HSE06": -0.98, "methods_agree_on_the_sign": "yes"}, "the wurtzite phase's last filled and first empty levels, in eV": {"HSE06": [0.87, -0.11]}}, "phases": {"wurtzite": {"search": "PET-MAD relaxed 51 starts, of which 51 kept this phase, and r²SCAN+rVV10 refined 2.", "r²SCAN+rVV10": {"a_A": 3.299, "c_A": 5.23, "c_over_a": 1.586, "mean_u": 0.3831, "least_and_most_buckling_of_a_column_A": [0.39, 0.77], "volume_per_cation_site_A3": 24.64, "by_element": {"Zn": {"coordination": 3.8, "bond_A": 1.963, "bader_charge_e": 1.28}, "Na": {"coordination": 4.0, "bond_A": 2.204, "bader_charge_e": 0.86}, "Ga": {"coordination": 3.7, "bond_A": 1.853, "bader_charge_e": 1.89}, "O": {"coordination": 3.3, "bond_A": 1.945, "bader_charge_e": -1.33}}}, "r²SCAN": {"a_A": 3.311, "c_A": 5.249}, "PBEsol": {"a_A": 3.31, "c_A": 5.259}, "LDA": {"a_A": 3.263, "c_A": 5.19}, "gap_eV": {"r²SCAN+rVV10": 0.57, "r²SCAN": 0.58, "PBEsol": 0.17, "LDA": 0.25, "HSE06": 1.59}}, "layered hexagonal (held flat)": {"r²SCAN+rVV10": {"a_A": 3.513, "c_A": 4.351, "c_over_a": 1.239, "mean_u": 0.5, "least_and_most_buckling_of_a_column_A": [0.0, 0.0], "volume_per_cation_site_A3": 23.25, "by_element": {"Zn": {"coordination": 4.3, "bond_A": 2.021, "bader_charge_e": 1.3}, "Na": {"coordination": 4.7, "bond_A": 2.241, "bader_charge_e": 0.85}, "Ga": {"coordination": 4.3, "bond_A": 1.916, "bader_charge_e": 1.93}, "O": {"coordination": 4.0, "bond_A": 2.009, "bader_charge_e": -1.34}}}, "r²SCAN": {"a_A": 3.525, "c_A": 4.369}, "PBEsol": {"a_A": 3.527, "c_A": 4.376}, "LDA": {"a_A": 3.481, "c_A": 4.313}, "gap_eV": {"r²SCAN+rVV10": 0.92, "r²SCAN": 0.97, "PBEsol": 0.49, "LDA": 0.52, "HSE06": 2.06}, "last_filled_and_first_empty_levels'_shifts_from_the_wurtzite_phase_eV": {"HSE06": [-0.32, 0.15]}}, "rock salt": {"search": "PET-MAD relaxed 51 starts, of which 51 kept this phase, and r²SCAN+rVV10 refined 2.", "r²SCAN+rVV10": {"a_A": 4.29, "volume_per_cation_site_A3": 19.74, "by_element": {"Zn": {"coordination": 5.5, "bond_A": 2.117, "bader_charge_e": 1.32}, "Ga": {"coordination": 5.6, "bond_A": 2.006, "bader_charge_e": 1.95}, "Na": {"coordination": 5.9, "bond_A": 2.274, "bader_charge_e": 0.85}, "O": {"coordination": 5.3, "bond_A": 2.103, "bader_charge_e": -1.36}}}, "r²SCAN": {"a_A": 4.306}, "PBEsol": {"a_A": 4.314}, "LDA": {"a_A": 4.253}, "gap_eV": {"r²SCAN+rVV10": 2.09, "r²SCAN": 2.07, "PBEsol": 1.39, "LDA": 1.61, "HSE06": 3.29}, "last_filled_and_first_empty_levels'_shifts_from_the_wurtzite_phase_eV": {"HSE06": [-1.08, 0.62]}}, "zinc blende": {"search": "PET-MAD relaxed 51 starts, of which 51 kept this phase, and r²SCAN+rVV10 refined 2.", "r²SCAN+rVV10": {"a_A": 4.621, "volume_per_cation_site_A3": 24.67, "by_element": {"Zn": {"coordination": 3.7, "bond_A": 1.959, "bader_charge_e": 1.27}, "Ga": {"coordination": 3.9, "bond_A": 1.862, "bader_charge_e": 1.89}, "Na": {"coordination": 3.9, "bond_A": 2.189, "bader_charge_e": 0.85}, "O": {"coordination": 3.4, "bond_A": 1.946, "bader_charge_e": -1.32}}}, "r²SCAN": {"a_A": 4.637}, "PBEsol": {"a_A": 4.639}, "LDA": {"a_A": 4.575}, "gap_eV": {"r²SCAN+rVV10": 0.6, "r²SCAN": 0.63, "PBEsol": 0.19, "LDA": 0.25, "HSE06": 1.66}, "last_filled_and_first_empty_levels'_shifts_from_the_wurtzite_phase_eV": {"HSE06": [-0.09, -0.02]}}}, "r²SCAN+rVV10_structure_of_the_wurtzite_phase": {"cell_A": [[9.896, 0.0, 0.0], [0.0, 11.427, 0.0], [0.0, 0.0, 10.46]], "fractional_positions": {"Zn": "0.9956 0.9960 0.9957; 0.1754 0.2448 0.9920; 0.0011 0.0041 0.4906; 0.1643 0.2523 0.4979; 0.0029 0.1673 0.7457; 0.1617 0.4159 0.7440; 0.9905 0.6658 0.2536; 0.9984 0.4988 0.5113; 0.9960 0.6648 0.7515; 0.3274 0.1662 0.2431; 0.4967 0.4111 0.2514; 0.4951 0.2488 0.5036; 0.5049 0.9314 0.2526; 0.5036 0.9158 0.7545; 0.8411 0.2479 0.9918; 0.6650 0.0029 0.5019; 0.8388 0.2442 0.5078; 0.6686 0.1662 0.7506; 0.8307 0.4127 0.7492; 0.6706 0.4981 0.0033; 0.8306 0.9189 0.2622; 0.6631 0.4934 0.5123; 0.8316 0.7527 0.5022; 0.6738 0.6694 0.7563", "Na": "0.0042 0.1657 0.2357; 0.1626 0.4193 0.2469; 0.1617 0.9190 0.2251; 0.1647 0.9181 0.7527; 0.3397 0.0021 0.9857; 0.3287 0.0036 0.4809; 0.3422 0.1672 0.7336; 0.5031 0.4214 0.7621; 0.3256 0.4862 0.0080; 0.3335 0.6741 0.7561; 0.6785 0.0009 0.0012; 0.8357 0.7556 0.0033", "Ga": "0.9984 0.4946 0.9963; 0.1691 0.7431 0.0087; 0.1491 0.7550 0.5048; 0.5089 0.2529 0.0015; 0.4988 0.7440 0.0004; 0.3356 0.6639 0.2539; 0.3288 0.4922 0.5061; 0.5029 0.7544 0.5065; 0.6712 0.1702 0.2533; 0.8275 0.4191 0.2531; 0.6631 0.6650 0.2594; 0.8386 0.9233 0.7398", "O": "0.9681 0.9894 0.1743; 0.1850 0.2511 0.1719; 0.9991 0.1699 0.4463; 0.1670 0.4315 0.4531; 0.9809 0.0082 0.6774; 0.1504 0.2585 0.6831; 0.0022 0.1657 0.9382; 0.1387 0.4117 0.9345; 0.9680 0.5037 0.1776; 0.1702 0.7173 0.1917; 0.9979 0.6645 0.4420; 0.1426 0.8968 0.4357; 0.9906 0.5022 0.6959; 0.1473 0.7372 0.6737; 0.0231 0.6508 0.9468; 0.1535 0.8931 0.9684; 0.3520 0.0063 0.2011; 0.5198 0.2502 0.1905; 0.3334 0.1971 0.4276; 0.4929 0.4312 0.4441; 0.3537 0.9830 0.6867; 0.5319 0.2539 0.6755; 0.3543 0.1917 0.9434; 0.5176 0.4090 0.9754; 0.3518 0.5131 0.2179; 0.5028 0.7374 0.1944; 0.3346 0.6752 0.4414; 0.5232 0.8966 0.4337; 0.3203 0.4979 0.6773; 0.5223 0.7488 0.6769; 0.3338 0.6764 0.9713; 0.5167 0.8876 0.9392; 0.6706 0.0151 0.2129; 0.8099 0.2694 0.1893; 0.6710 0.1706 0.4317; 0.8322 0.4202 0.4313; 0.6780 0.9979 0.6900; 0.8348 0.2523 0.6937; 0.6677 0.1852 0.9416; 0.8388 0.4232 0.9457; 0.6724 0.5077 0.2077; 0.8165 0.7433 0.2179; 0.6535 0.6652 0.4387; 0.8280 0.9144 0.4493; 0.6888 0.5138 0.6895; 0.8352 0.7596 0.6921; 0.6463 0.6573 0.9461; 0.8487 0.9201 0.9095"}}, "run_times": ["one phase's search with PET-MAD, and its r²SCAN+rVV10 relaxations in our DFT code, 6 runs (96 atoms): 89 to 320 s each on 8 vCPUs (AMD EPYC, Intel Xeon).", "one route's r²SCAN+rVV10 relaxations and elastic bands in our DFT code, with starts and steps from PET-MAD (96 atoms): 2,279 s on 8 vCPUs (Intel Xeon).", "r²SCAN+rVV10 single points in our DFT code, with a search for lower electronic states and Bader charges (96 atoms): 699 s on 8 vCPUs (AMD EPYC).", "the phases, bands and saddle relaxed again in r²SCAN, in our DFT code, with steps from PET-MAD (96 atoms): 2,460 s on 8 vCPUs (AMD EPYC).", "r²SCAN single points in our DFT code, with a search for lower electronic states (96 atoms): 473 s on 8 vCPUs (AMD EPYC).", "the phases, bands and saddle relaxed again in PBEsol, in our DFT code, with steps from PET-MAD (96 atoms): 1,281 s on 8 vCPUs (AMD EPYC).", "PBEsol single points in our DFT code, with a search for lower electronic states (96 atoms): 588 s on 8 vCPUs (AMD EPYC).", "the phases, bands and saddle relaxed again in LDA, in our DFT code, with steps from PET-MAD (96 atoms): 704 s on 8 vCPUs (AMD EPYC).", "LDA single points in our DFT code, with a search for lower electronic states (96 atoms): 685 s on 8 vCPUs (Intel Xeon).", "HSE06 single points in our DFT code, with a search for lower electronic states (96 atoms): 128 s on one H100."]}